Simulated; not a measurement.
{"formula": "AgAu3Zn6", "space_group": "P2_1/m", "property": "electric field gradients and quadrupole couplings", "method": {"name": "r²SCAN", "program": "dft", "known_error": "These runs use's own PAW data, which differ from the ground state's."}, "notes": ["The gradients are for atoms at rest. Vzz is the tensor's principal value of largest size. A coupling is the size of eQVzz/h, for the isotope's tabulated quadrupole moment Q (Stone, IAEA, INDC(NDS)-0833, 2021). A site's number counts its element's sites in the structure's order.", "Spin–orbit coupling is left out, which can move the gradients at and beside Au. In our tests it moved some heavy elements' by next to nothing, and Bi's in Bi₂Se₃ by over half."], "caution": "Some of these results are doubtful; see the notes after them.", "values": {"sites": {"Ag": {"Vzz_1e21_V_per_m2": -2.15, "asymmetry": 0.55}, "Au1": {"Vzz_1e21_V_per_m2": 5.46, "asymmetry": 0.84, "Vzz_axis": "towards a neighbouring Zn", "isotope": "197Au", "quadrupole_coupling_size_MHz": 72.2, "highest_NQR_line_MHz": 40.2}, "Au2": {"Vzz_1e21_V_per_m2": -4.01, "asymmetry": 0.42, "Vzz_axis": "along c", "isotope": "197Au", "quadrupole_coupling_size_MHz": 53.1, "highest_NQR_line_MHz": 27.3}, "Au3": {"Vzz_1e21_V_per_m2": 4.45, "asymmetry": 1.0, "isotope": "197Au", "quadrupole_coupling_size_MHz": 58.9, "highest_NQR_line_MHz": 34.0}, "Zn1": {"Vzz_1e21_V_per_m2": 1.71, "asymmetry": 0.12, "isotope": "67Zn", "quadrupole_coupling_size_MHz": 5.04, "highest_NQR_line_MHz": 1.51}, "Zn2": {"Vzz_1e21_V_per_m2": -1.06, "asymmetry": 0.35, "isotope": "67Zn", "quadrupole_coupling_size_MHz": 3.14, "highest_NQR_line_MHz": 0.92}, "Zn3": {"Vzz_1e21_V_per_m2": 1.79, "asymmetry": 0.98, "isotope": "67Zn", "quadrupole_coupling_size_MHz": 5.29, "highest_NQR_line_MHz": 1.41}, "Zn4": {"Vzz_1e21_V_per_m2": 0.81, "asymmetry": 0.35, "isotope": "67Zn", "quadrupole_coupling_size_MHz": 2.39, "highest_NQR_line_MHz": 0.702}, "Zn5": {"Vzz_1e21_V_per_m2": 1.35, "asymmetry": 0.38, "isotope": "67Zn", "quadrupole_coupling_size_MHz": 4.0, "highest_NQR_line_MHz": 1.17}, "Zn6": {"Vzz_1e21_V_per_m2": 1.38, "asymmetry": 0.71, "isotope": "67Zn", "quadrupole_coupling_size_MHz": 4.08, "highest_NQR_line_MHz": 1.13}}}, "structure": {"cell": {"a": 7.479, "b": 4.483, "c": 9.713, "beta": 109.62}, "sites": [["Ag", "2e", 0.111, 0.25, 0.0689], ["Au", "2e", 0.3231, 0.25, 0.8716], ["Au", "2e", 0.6941, 0.25, 0.4734], ["Au", "2e", 0.9184, 0.25, 0.2767], ["Zn", "2e", 0.1067, 0.25, 0.5691], ["Zn", "2e", 0.3042, 0.25, 0.3664], ["Zn", "2e", 0.5036, 0.25, 0.6691], ["Zn", "2e", 0.5052, 0.25, 0.175], ["Zn", "2e", 0.7055, 0.25, 0.9709], ["Zn", "2e", 0.903, 0.25, 0.7682]], "relaxed_in": "r²SCAN", "starting_structure": "a calculated one from the Alexandria database"}, "ground_state": {"method": "r²SCAN", "program": "dft", "energy_above_hull_meV_per_atom": 24, "magnetic_order": "none"}, "notes_on_the_results": {"notes": ["At Au1, a coarser mesh of k-points changes the gradient by 5%.", "At Au2, a coarser mesh of k-points changes the gradient by 16%.", "At Au3, a coarser mesh of k-points changes the gradient by 6%.", "By Löwdin's projections in the DFT code, Au1's d orbitals hold 9.78 electrons, and dxy + dx²−y² − (dxz + dyz)/2 − dz² is −0.01, with z along the axis of Vzz; Au2's d orbitals hold 9.77 electrons, and dxy + dx²−y² − (dxz + dyz)/2 − dz² is 0.00, with z along the axis of Vzz; Au3's d orbitals hold 9.78 electrons, and dxy + dx²−y² − (dxz + dyz)/2 − dz² is 0.00, with z along the axis of Vzz. These counts move charge from anions to cations, so they compare only between sites with like neighbours, and to about 0.03 electron. A positive imbalance makes Vzz more positive, but uneven p orbitals, which aren't counted, often outweigh it.", "The gradient at Au1, Au2 and Au3 is less sure than the known error says. Those of linear gold(I) were 11 to 38% too small, and those of square-planar gold(III) up to 1.9 mm/s off, most of all where the measured one is near zero.", "At Ag, Zn1, Zn2, Zn3, Zn4, Zn5 and Zn6, a coarser mesh of k-points may change the gradient by up to a quarter, or by 0.04 × 10²¹ V/m² where it is small.", "Where the asymmetry is near 1, Vzz's sign and axis say little."]}, "run_times": {"this_property": ["r²SCAN single point with electric field gradients (20 atoms, 616 k-points): 47 s on 16 vCPUs (Intel Xeon).", "r²SCAN single point with electric field gradients on a coarser k-mesh as a check (20 atoms, 280 k-points): 2.5 min on 4 vCPUs (Intel Xeon).", "r²SCAN single point (20 atoms, 280 k-points): 85 s on 16 vCPUs (Intel Xeon).", "Together these used 45 vCPU-minutes."]}}